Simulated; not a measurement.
{"formula": "Mn3Ru4Al", "space_group": "Pmmm", "property": "orbital make-up of the electronic states", "method": {"name": "r²SCAN, with Löwdin's projections of the states", "program": "our DFT code", "known_error": "In our tests on 61 crystals, our DFT code and VASP agreed within 0.05 eV on a centre and 1 point on a share nine times in ten, but another choice of orbitals often changes a share by 10 to 60% of itself, and typically moves a centre by 0.1 eV, or by 0.3 for an early metal's d and 0.7 for a metal's p."}, "notes": ["Our DFT code projects the states on free atoms' orbitals, made orthogonal by Löwdin's method, and our own script averages over energy, so counts and shares are approximate.", "A shell's centre is the mean energy of the middle 80% of its filled states, over all its element's atoms, and its marks are the means around their 10% and 90% points. Its count includes its share of the bonds, so a formally empty shell has one too.", "Energies are from the Fermi level, and states are counted down to −12 eV, or −17 for Al 3p. A shell may have gaps between its marks, so its centre is a mean and needn't be a level. Weight in a distant band can pull a mark far out, and the centre too.", "Densities of states are of both spins, and are converged to about 5%, except beside narrow peaks and in dips. Those at the Fermi level are averaged over about 0.1 eV, so beside a steep edge they take in its tail.", "The rest of the states lies in shells that aren't named, such as most elements' outer s, or in no orbital, as between the atoms. Most metals' empty p shells aren't projected on, so their neighbours' counts and shares take in part of that weight.", "The remaining notes are on the crystal's structure and ground state.", "r²SCAN can give a metal moments that are too large, or that the real one lacks, and can choose the wrong order.", "r²SCAN's large moments on Mn made several metals' volumes over 5% too large in our tests."], "values": {"filled_shells": {"Mn 3d": {"electrons_per_atom": 5.5, "centre_eV": -2.88, "lower_mark_eV": -4.7, "upper_mark_eV": -1.0}, "Ru 4d": {"electrons_per_atom": 7.5, "centre_eV": -2.59, "lower_mark_eV": -4.8, "upper_mark_eV": -0.7}, "Al 3p": {"electrons_per_atom": 2.2, "centre_eV": -3.59, "lower_mark_eV": -6.3, "upper_mark_eV": -0.8}}, "states_at_the_fermi_level_per_eV_per_atom": 0.57, "mean_states_per_eV_per_atom_in_ranges_from_the_fermi_level": {"−1.5 to 0 eV": 1.15, "−0.3 to 0 eV": 0.61, "0 to 0.3 eV": 0.55, "0 to 1.5 eV": 0.59}, "shares_at_the_fermi_level_percent": {"Ru 4d": 59, "Mn 3d": 24, "Al 3p": 4, "the rest": 12}, "states_at_the_fermi_level_per_eV_per_atom_of_its_element": {"Mn 3d": 0.37, "Ru 4d": 0.68, "Al 3p": 0.19}}, "structure": {"cell": {"a": 3.017, "b": 4.202, "c": 8.413}, "sites": [["Mn", "1a", 0, 0, 0], ["Mn", "2r", 0, 0.5, 0.2507], ["Ru", "1f", 0.5, 0.5, 0], ["Ru", "1h", 0.5, 0.5, 0.5], ["Ru", "2s", 0.5, 0, 0.2461], ["Al", "1c", 0, 0, 0.5]], "relaxed_in": "r²SCAN", "starting_structure": "a calculated one from the Alexandria database"}, "ground_state": {"method": "r²SCAN", "program": "our DFT code", "energy_above_hull_meV_per_atom": 21, "magnetic_order": "ferrimagnetic"}, "notes_on_the_results": {"notes": ["Within 1.5 eV of the Fermi level the density of states, per eV and atom and averaged over about 0.1 eV, is highest (1.64) at −1.05 eV. Within 1.5 eV of the Fermi level it is lowest (0.45) at +1.30 eV."]}, "run_times": {"this_property": ["Our DFT code, r²SCAN single point with density of states (8 atoms, 540 k-points, 2,816-point k-mesh for the density of states, spin-polarised): 60 s on 16 vCPUs (AMD EPYC)."]}}